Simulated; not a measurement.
{"formula": "Ta15Nb", "space_group": "Cmmm", "property": "optical response and colour of a metal", "method": {"name": "r²SCAN", "program": "dft", "known_error": "In our tests on 21 metals, its reflectance near 633 nm missed the measured one by 4 percentage points in the median, but by 19 to 28 in copper, TiN and AuAl₂, and in an earlier test by 38 in VN."}, "notes": ["The spectrum is that of independent particles, without local fields or spin–orbit coupling. The free electrons' damping isn't calculated, but taken as 0.1 eV. The transitions between bands are smeared by 0.1 eV, and their lifetimes, which would smooth peaks and dips, are left out.", "A reflectance is a flat surface's at normal incidence, and the colour is that of its mirror reflection in daylight. They and ε are means over polarisations. The film is free-standing and has that mean ε, and the sunlight is AM1.5G. The sphere is far smaller than the wavelength, and a value for a range is a mean over photon energy. The dip is the lowest clear local minimum from 390 to 750 nm, and its place is only rough.", "The lowest plasmon is taken as the first energy at which ε₁ rises through zero with an ε₂ under 2, or under 5 if that zero is sharp. The strongest peak of energy loss can lie far higher. Over 8 eV ε₁ often grazes zero, so the plasmon can be many eV wide, and another zero could have counted. Its energy hasn't been tested against measurement."], "values": {"unscreened_plasma_energy_of_free_electrons_eV": 7.77, "least_unscreened_plasma_energy_over_polarisations_eV": 7.33, "polarisation_of_plasmon_and_onset": "along a", "lowest_plasmon_eV": 21.74, "interband_onset_eV": null, "reflectance_percent": {"450 nm": 41, "550 nm": 35, "633 nm": 55, "650 nm": 61}, "permittivity_at_633_nm": {"ε1": -4.5, "ε2": 6.5}, "dip_in_reflectance": {"wavelength_nm": 560, "reflectance_percent": 34}, "interband_ε2": {"0.5 eV": 13, "0.75 eV": 6.2, "1 eV": 6.1, "1.25 eV": 7.2, "1.5 eV": 7.0, "2 eV": 5.8, "3 eV": 15, "5 eV": 15}, "plasmonic_quality_−ε1/ε2_at_633_nm": 0.69, "colour_CIELAB": {"L*": 68, "a*": 13, "b*": -3, "C*": 14}, "sunlight_absorbed_by_an_opaque_piece_percent": 32, "daylight_through_a_10_nm_film_percent": 46, "width_of_hyperbolic_range_eV": 0.0, "absorption_of_a_small_sphere_in_water_um2_per_um3": {"400 to 700 nm": 19, "700 to 1350 nm": 3.5}, "mean_interband_ε2_from_800_to_2500_nm": 7.1}, "structure": {"cell": {"a": 6.615, "b": 9.347, "c": 9.342}, "sites": [["Ta", "2a", 0, 0, 0], ["Ta", "2b", 0.5, 0, 0], ["Ta", "2c", 0.5, 0, 0.5], ["Ta", "4e", 0.25, 0.25, 0], ["Ta", "4f", 0.25, 0.25, 0.5], ["Ta", "8n", 0, 0.252, 0.2488], ["Ta", "8o", 0.2482, 0, 0.251], ["Nb", "2d", 0, 0, 0.5]], "relaxed_in": "r²SCAN", "starting_structure": "a guess, made by putting other elements into another crystal's structure, and relaxing or resizing it with learned potentials"}, "ground_state": {"method": "r²SCAN", "program": "dft", "energy_above_hull_meV_per_atom": 9, "magnetic_order": "none"}, "notes_on_the_results": {"notes": ["The free electrons' plasma energy is 7.77 eV (8.4 along a, 7.6 along b and 7.3 along c). The plasmon is given for light polarised along a, where the crystal conducts best. That polarisation's ε₁ first rises through zero at 2.13 eV, but with an ε₂ of 7.2 that is too damped to count as a plasmon. The lowest zero that is sharp, or has little loss, is the plasmon at 21.74 eV.", "Up to 8 eV, the mean ε₂ of the transitions between bands has local peaks of 7.3 at 1.4 eV, 16 at 3.4 eV and 24 at 5.6 eV. For light polarised along a, the ε₂ of the transitions between bands is already over 1 at 0.3 eV, the lowest energy that is looked at, so no onset is given. A clear window, in which it stays under 1 just above the plasmon, is looked for only where the plasmon lies under 5 eV.", "Between 0.5 and 5 eV, a small sphere of it in water absorbs with its most prominent peak at 2.00 eV, where its cross-section for each volume is 33 μm² per μm³ and ε is −3.5 + 6.5i for the polarisation that absorbs most. The sphere's plasmon needs ε₁ near −3.5 and a small ε₂."]}, "run_times": {"this_property": ["r²SCAN single point with independent-particle optics (16 atoms, 240 k-points, 120-point k-mesh for the optics, 275 bands, k·p interpolation between the k-points): 92 s on 16 vCPUs (AMD EPYC)."]}}